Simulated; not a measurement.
{"formula": "NaAuBr4", "space_group": "P2_1/c", "property": "spin–orbit splittings at the band edges", "method": {"name": "r²SCAN with spin–orbit coupling", "program": "dft", "known_error": "In our tests on 11 semiconductors with no atom heavier than tellurium, r²SCAN's split-off energies were typically 5% under the measured ones (in Carrier and Wei, arXiv:cond-mat/0403409), while its gaps are usually too narrow, and its spin splittings have had only one test against measurement (Sakano et al., arXiv:1205.3005)."}, "notes": ["The bands, and so the gap, were made self-consistent with spin–orbit coupling, with no atom moved.", "The crystal has an inversion, which with time reversal keeps every level twofold, so no band's spins are split.", "Coordinates of k are in the reciprocal axes of the conventional cell.", "The remaining notes are on the crystal's structure and ground state.", "In our tests on compounds of Rh, Ir, Pd, Pt or Au with oxygen or a halogen, the gap in r²SCAN+rVV10 was typically 30 to 50% narrower than HSE06's, which may itself be too wide."], "caution": "The crystal's structure or ground state is in some doubt; see the notes after the results.", "values": {"r²SCAN_gap_without_the_coupling_eV": 1.31, "r²SCAN_gap_with_the_coupling_eV": 1.24, "valence_top_at": "zone-boundary point k = (0.5, 0, 0)", "conduction_bottom_at": "zone-boundary point k = (0.5, 0, 0)", "valence_spin_splitting_meV": 0, "valence_spin_splitting_coefficient_α_eV_Å": 0, "conduction_spin_splitting_meV": 0, "conduction_spin_splitting_coefficient_α_eV_Å": 0}, "structure": {"cell": {"a": 6.91, "b": 4.222, "c": 13.352, "beta": 117.81}, "sites": [["Na", "2a", 0, 0, 0], ["Au", "2d", 0.5, 0, 0.5], ["Br", "4e", 0.2001, 0.1846, 0.8552], ["Br", "4e", 0.3201, 0.4967, 0.1209]], "relaxed_in": "r²SCAN+rVV10", "starting_structure": "a calculated one from the Open Quantum Materials Database"}, "ground_state": {"method": "r²SCAN+rVV10", "program": "dft", "energy_above_hull_meV_per_atom": 0, "magnetic_order": "none"}, "notes_on_the_results": {"notes": ["Without the coupling, neither edge is a threefold level that lies clear of the other bands, so no split-off energy is given.", "The remaining notes are on the crystal's structure and ground state.", "Learned potentials relaxed some other structures of this formula and put them higher, and DFT didn't calculate them, so one may still be lower."]}, "run_times": {"this_property": ["r²SCAN single point, 2 runs (12 atoms): 10 s (30 k-points) and 31 s (126 k-points) on 4 vCPUs (Intel Xeon).", "r²SCAN single point with band energies (12 atoms, 30 k-points, bands at 86 k-points): 11 s on 16 vCPUs (Intel Xeon).", "r²SCAN single point with band energies, 2 runs (12 atoms, 30 k-points): 17 s (bands at 19 k-points) and 19 s (bands at 31 k-points) on 4 vCPUs (Intel Xeon).", "r²SCAN+SOC single point with band energies (12 atoms, 30 k-points, with a search for the band edges over many further k-points): 17 s on 16 vCPUs (AMD EPYC).", "Together these used 13 vCPU-minutes."]}}